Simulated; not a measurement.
{"formula": "C3H9Cl3GaOP", "space_group": "Cc", "property": "orbital make-up of the electronic states", "method": {"name": "r²SCAN+rVV10, with Löwdin's projections of the states", "program": "our DFT code", "known_error": "In our tests on 61 crystals, our DFT code and VASP agreed within 0.05 eV on a centre and 1 point on a share nine times in ten, but another choice of orbitals often changes a share by 10 to 60% of itself, and typically moves a centre by 0.1 eV, or by 0.3 for an early metal's d and 0.7 for a metal's p."}, "notes": ["Our DFT code projects the states on free atoms' orbitals, made orthogonal by Löwdin's method, and our own script averages over energy, so counts and shares are approximate.", "A shell's centre is the mean energy of the middle 80% of its filled states, over all its element's atoms, and its marks are the means around their 10% and 90% points. Its count includes its share of the bonds, so a formally empty shell has one too.", "Energies are from the valence-band top, and states are counted down to −12 eV, or −17 for Ga 4s. A shell may have gaps between its marks, so its centre is a mean and needn't be a level. Weight in a distant band can pull a mark far out, and the centre too.", "The shares of the highest filled and the lowest empty state are means over any states that are degenerate with them. Those within 0.3 eV can differ, since a flatter band nearby can outweigh that state.", "The rest of the states lies in shells that aren't named, such as most elements' outer s, or in no orbital, as between the atoms.", "The remaining notes are on the crystal's structure and ground state.", "In a crystal of molecules, the gap in r²SCAN+rVV10 was typically 35 to 45% narrower than by G₀W₀ in our tests."], "caution": "Some of these results are doubtful; see the notes after them.", "structure": {"cell": {"a": 8.114, "b": 10.113, "c": 12.179, "beta": 106.47}, "sites": [["Ga", "4a", -0.0001, 0.2471, -0.0028], ["H", "4a", 0.0373, 0.1021, 0.3008], ["H", "4a", 0.0257, 0.3113, 0.6978], ["H", "4a", 0.0279, 0.1921, 0.5908], ["H", "4a", 0.0687, 0.3623, 0.5691], ["H", "4a", 0.2836, 0.1706, 0.8726], ["H", "4a", 0.2808, 0.0441, 0.7698], ["H", "4a", 0.3348, 0.4423, 0.8192], ["H", "4a", 0.383, 0.4851, 0.6905], ["H", "4a", 0.4779, 0.1207, 0.844], ["C", "4a", 0.087, 0.2829, 0.6321], ["C", "4a", 0.3405, 0.1368, 0.8064], ["C", "4a", 0.401, 0.4104, 0.7574], ["P", "4a", 0.3112, 0.2576, 0.6962], ["O", "4a", 0.3982, 0.2042, 0.6082], ["Cl", "4a", 0.1388, 0.0629, 0.043], ["Cl", "4a", 0.1758, 0.4062, 0.9868], ["Cl", "4a", 0.3019, 0.2686, 0.3348]], "relaxed_in": "r²SCAN+rVV10", "starting_structure": "a measured one from the Crystallography Open Database"}, "values": {"filled_shells": {"Ga 4s": {"electrons_per_atom": 0.8, "centre_eV": -7.42, "lower_mark_eV": -14.0, "upper_mark_eV": -3.5}, "Ga 4p": {"electrons_per_atom": 0.9, "centre_eV": -2.4, "lower_mark_eV": -5.1, "upper_mark_eV": -1.1}, "H 1s": {"electrons_per_atom": 0.7, "centre_eV": -4.72, "lower_mark_eV": -11.3, "upper_mark_eV": -2.3}, "C 2p": {"electrons_per_atom": 3.6, "centre_eV": -3.3, "lower_mark_eV": -4.9, "upper_mark_eV": -1.2}, "P 3p": {"electrons_per_atom": 2.0, "centre_eV": -5.29, "lower_mark_eV": -11.3, "upper_mark_eV": -1.8}, "O 2p": {"electrons_per_atom": 4.9, "centre_eV": -2.62, "lower_mark_eV": -6.8, "upper_mark_eV": -0.5}, "Cl 3p": {"electrons_per_atom": 5.4, "centre_eV": -0.84, "lower_mark_eV": -2.9, "upper_mark_eV": -0.2}}, "shares_within_0.3_eV_of_the_valence_band_top_percent": {"Cl 3p": 88, "O 2p": 5, "C 2p": 5, "the rest": 1}, "shares_within_0.3_eV_of_the_conduction_band_bottom_percent": {"Ga 4s": 43, "Cl 3p": 21, "H 1s": 8, "P 3p": 6, "O 2p": 1, "Ga 4p": 1, "C 2p": 1, "the rest": 19}, "shares_of_the_highest_filled_state_percent": {"Cl 3p": 99}, "shares_of_the_lowest_empty_state_percent": {"Ga 4s": 41, "Cl 3p": 19, "H 1s": 11, "P 3p": 5, "O 2p": 1, "the rest": 22}}, "ground_state": {"method": "r²SCAN+rVV10", "program": "our DFT code", "energy_above_hull_meV_per_atom": 0, "magnetic_order": "none"}, "notes_on_the_results": {"notes": ["What a shell has below the lowest energy that is counted, as in the 2s bands of N, O and F, is left out, so its count can be short. That limit may run through a band here, so the marks and centres of H 1s and P 3p may depend on it."]}, "run_times": {"this_property": ["Our DFT code, r²SCAN+rVV10 single point with density of states (36 atoms, 48 k-points, 405-point k-mesh for the density of states): 80 s on 16 vCPUs (AMD EPYC)."]}}